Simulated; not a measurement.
{"formula": "BiTaO4", "space_group": "Pnna", "property": "permittivity and refractive index", "units": {}, "notes": ["The starting structure is a measured one from the Crystallography Open Database, with 24 atoms in the primitive cell.", "A method without structure_from relaxed the crystal itself. Its time sums all of its runs on this crystal, with any search of magnetic orders. A method with structure_from starts from that ground state, whose runs its time leaves out, and so does one with relaxed_again_from, which then relaxes the crystal by its own method. Runs on elements and free atoms, which many crystals share, are mostly left out too. Machines differ, so like runs' times can differ severalfold. K-points are counted before symmetry."], "notes_on_several_methods": [{"methods": ["B3LYP", "HSE06", "HSE06+D3", "HSEsol", "PBE0", "r²SCAN0", "r²SCANh"], "note": "The force constants come from a coarser k-mesh than usual, and are corrected by the change that r²SCAN shows between the two."}], "caution": "Some of these results are doubtful; see the notes after them.", "calculated": {"the local density approximation": [{"method": "LDA", "program": "our DFT code", "structure_from": "LDA", "calculation": "the dielectric response", "qualified_as": {"refractive index": "of the electrons alone, at long wavelengths", "birefringence": "of the electrons alone, at long wavelengths; in size"}, "values": {"static permittivity": 57.1, "electronic permittivity": 6.04, "refractive index": 2.46, "birefringence": 0.103}, "details": {"static permittivity": "a mean over directions, with 31.1 along a, 108 along b and 32 along c of the calculated Pnna cell", "electronic permittivity": "a mean over directions, with 5.98 along a, 6.33 along b and 5.82 along c of the calculated Pnna cell", "refractive index": "a mean over directions, with 2.45 along a, 2.52 along b and 2.41 along c of the calculated Pnna cell"}, "vCPU_hours": 2.2, "longest_run": "Our DFT code, LDA DFPT Γ-point phonons, permittivity and Born charges with their ground state (24 atoms, 36 k-points, 192-point k-mesh for the field's response in a reduced basis): 8.4 min on 16 vCPUs (Intel Xeon)"}], "GGAs": [{"method": "BLYP", "program": "our DFT code", "structure_from": "BLYP", "calculation": "the dielectric response", "qualified_as": {"refractive index": "of the electrons alone, at long wavelengths", "birefringence": "of the electrons alone, at long wavelengths; in size"}, "values": {"static permittivity": 46.0, "electronic permittivity": 5.57, "refractive index": 2.36, "birefringence": 0.066}, "details": {"static permittivity": "a mean over directions, with 27.5 along a, 82.4 along b and 28 along c of the calculated Pnna cell", "electronic permittivity": "a mean over directions, with 5.56 along a, 5.74 along b and 5.42 along c of the calculated Pnna cell", "refractive index": "a mean over directions, with 2.36 along a, 2.4 along b and 2.33 along c of the calculated Pnna cell"}, "vCPU_hours": 1.9, "longest_run": "Our DFT code, BLYP DFPT Γ-point phonons, permittivity and Born charges with their ground state (24 atoms, 24 k-points, 6×6×6 k-mesh for the field's response in a reduced basis): 7.1 min on 16 vCPUs (Intel Xeon)"}, {"method": "PBE", "program": "our DFT code", "structure_from": "PBE", "calculation": "the dielectric response", "qualified_as": {"refractive index": "of the electrons alone, at long wavelengths", "birefringence": "of the electrons alone, at long wavelengths; in size"}, "values": {"static permittivity": 53.1, "electronic permittivity": 5.76, "refractive index": 2.4, "birefringence": 0.0751}, "details": {"static permittivity": "a mean over directions, with 29.8 along a, 98.6 along b and 30.9 along c of the calculated Pnna cell", "electronic permittivity": "a mean over directions, with 5.73 along a, 5.95 along b and 5.59 along c of the calculated Pnna cell", "refractive index": "a mean over directions, with 2.39 along a, 2.44 along b and 2.36 along c of the calculated Pnna cell"}, "vCPU_hours": 1.0, "longest_run": "Our DFT code, PBE DFPT Γ-point phonons, permittivity and Born charges with their ground state (24 atoms, 24 k-points, 6×6×6 k-mesh for the field's response in a reduced basis): 3.8 min on 16 vCPUs (AMD EPYC)"}, {"method": "PBEsol", "program": "our DFT code", "structure_from": "PBEsol", "calculation": "the dielectric response", "qualified_as": {"refractive index": "of the electrons alone, at long wavelengths", "birefringence": "of the electrons alone, at long wavelengths; in size"}, "values": {"static permittivity": 57.9, "electronic permittivity": 5.98, "refractive index": 2.45, "birefringence": 0.0919}, "details": {"static permittivity": "a mean over directions, with 31.6 along a, 110 along b and 32.6 along c of the calculated Pnna cell", "electronic permittivity": "a mean over directions, with 5.94 along a, 6.23 along b and 5.78 along c of the calculated Pnna cell", "refractive index": "a mean over directions, with 2.44 along a, 2.5 along b and 2.4 along c of the calculated Pnna cell"}, "vCPU_hours": 1.3, "longest_run": "Our DFT code, PBEsol DFPT Γ-point phonons, permittivity and Born charges with their ground state (24 atoms, 24 k-points, 8×8×8 k-mesh for the field's response in a reduced basis): 4.9 min on 16 vCPUs (AMD EPYC)"}, {"method": "revPBE", "program": "our DFT code", "structure_from": "revPBE", "calculation": "the dielectric response", "qualified_as": {"refractive index": "of the electrons alone, at long wavelengths", "birefringence": "of the electrons alone, at long wavelengths; in size"}, "values": {"static permittivity": 49.9, "electronic permittivity": 5.61, "refractive index": 2.37, "birefringence": 0.0636}, "details": {"static permittivity": "a mean over directions, with 28 along a, 92.5 along b and 29.1 along c of the calculated Pnna cell", "electronic permittivity": "a mean over directions, with 5.59 along a, 5.76 along b and 5.46 along c of the calculated Pnna cell", "refractive index": "a mean over directions, with 2.36 along a, 2.4 along b and 2.34 along c of the calculated Pnna cell"}, "vCPU_hours": 1.5, "longest_run": "Our DFT code, revPBE DFPT Γ-point phonons, permittivity and Born charges with their ground state (24 atoms, 24 k-points, 6×6×6 k-mesh for the field's response in a reduced basis): 5.8 min on 16 vCPUs (Intel Xeon)"}, {"method": "RPBE", "program": "our DFT code", "structure_from": "RPBE", "calculation": "the dielectric response", "qualified_as": {"refractive index": "of the electrons alone, at long wavelengths", "birefringence": "of the electrons alone, at long wavelengths; in size"}, "values": {"static permittivity": 48.2, "electronic permittivity": 5.55, "refractive index": 2.36, "birefringence": 0.0599}, "details": {"static permittivity": "a mean over directions, with 27.2 along a, 89.1 along b and 28.1 along c of the calculated Pnna cell", "electronic permittivity": "a mean over directions, with 5.53 along a, 5.69 along b and 5.41 along c of the calculated Pnna cell", "refractive index": "a mean over directions, with 2.35 along a, 2.39 along b and 2.33 along c of the calculated Pnna cell"}, "vCPU_hours": 0.99, "longest_run": "Our DFT code, RPBE DFPT Γ-point phonons, permittivity and Born charges with their ground state (24 atoms, 24 k-points, 6×6×6 k-mesh for the field's response in a reduced basis): 3.7 min on 16 vCPUs (AMD EPYC)"}], "GGAs with dispersion forces": [{"method": "PBE+D3", "program": "our DFT code", "structure_from": "PBE+D3", "calculation": "the dielectric response", "qualified_as": {"refractive index": "of the electrons alone, at long wavelengths", "birefringence": "of the electrons alone, at long wavelengths; in size"}, "values": {"static permittivity": 57.2, "electronic permittivity": 5.87, "refractive index": 2.42, "birefringence": 0.0925}, "details": {"static permittivity": "a mean over directions, with 30.9 along a, 108 along b and 32 along c of the calculated Pnna cell", "electronic permittivity": "a mean over directions, with 5.8 along a, 6.12 along b and 5.67 along c of the calculated Pnna cell", "refractive index": "a mean over directions, with 2.41 along a, 2.47 along b and 2.38 along c of the calculated Pnna cell"}, "vCPU_hours": 1.0, "longest_run": "Our DFT code, PBE+D3 DFPT Γ-point phonons, permittivity and Born charges with their ground state (24 atoms, 24 k-points, 8×8×8 k-mesh for the field's response in a reduced basis): 3.9 min on 16 vCPUs (AMD EPYC)"}, {"method": "revPBE+D3", "program": "our DFT code", "structure_from": "revPBE+D3", "calculation": "the dielectric response", "qualified_as": {"refractive index": "of the electrons alone, at long wavelengths", "birefringence": "of the electrons alone, at long wavelengths; in size"}, "caution": "Some of these results are doubtful; see the notes after them.", "values": {"electronic permittivity": 5.84, "refractive index": 2.42, "birefringence": 0.0955}, "details": {"electronic permittivity": "a mean over directions, with 5.77 along a, 6.11 along b and 5.65 along c of the calculated Pnna cell", "refractive index": "a mean over directions, with 2.4 along a, 2.47 along b and 2.38 along c of the calculated Pnna cell"}, "vCPU_hours": 1.0, "longest_run": "Our DFT code, revPBE+D3 DFPT Γ-point phonons, permittivity and Born charges with their ground state (24 atoms, 24 k-points, 8×8×8 k-mesh for the field's response in a reduced basis): 3.8 min on 16 vCPUs (AMD EPYC)", "notes_on_the_results": {"notes": ["The static permittivity is too unsure to count as a result. A polar vibration, at 21 cm⁻¹, is too near zero to tell whether the crystal would distort, since for such a vibration a real frequency under 21 cm⁻¹ can't be told from an imaginary one."]}}], "meta-GGAs": [{"method": "r²SCAN", "program": "our DFT code", "structure_from": "r²SCAN", "calculation": "the dielectric response", "qualified_as": {"refractive index": "of the electrons alone, at long wavelengths", "birefringence": "of the electrons alone, at long wavelengths; in size"}, "values": {"static permittivity": 57.4, "electronic permittivity": 5.35, "refractive index": 2.31, "birefringence": 0.0633}, "details": {"static permittivity": "a mean over directions, with 29.7 along a, 112 along b and 30.8 along c of the calculated Pnna cell", "electronic permittivity": "a mean over directions, with 5.36 along a, 5.5 along b and 5.2 along c of the calculated Pnna cell", "refractive index": "a mean over directions, with 2.32 along a, 2.34 along b and 2.28 along c of the calculated Pnna cell"}, "vCPU_hours": 1.2, "longest_run": "Our DFT code, r²SCAN DFPT Γ-point phonons, permittivity and Born charges with their ground state (24 atoms, 24 k-points, 6×6×6 k-mesh for the field's response in a reduced basis): 4.3 min on 16 vCPUs (AMD EPYC)"}, {"method": "r²SCAN", "program": "VASP 6.6.1", "structure_from": "r²SCAN", "calculation": "the dielectric response", "qualified_as": {"refractive index": "of the electrons alone, at long wavelengths", "birefringence": "of the electrons alone, at long wavelengths; in size"}, "notes": ["VASP calculated the response to a field from finite fields, and the vibrations at Γ from displacements in r²SCAN, for the crystal as our DFT code relaxed it."], "values": {"static permittivity": 52.2, "electronic permittivity": 5.33, "refractive index": 2.31, "birefringence": 0.0629}, "details": {"static permittivity": "a mean over directions, with 28.6 along a, 99.5 along b and 28.7 along c of the calculated Pnna cell", "electronic permittivity": "a mean over directions, with 5.34 along a, 5.48 along b and 5.19 along c of the calculated Pnna cell", "refractive index": "a mean over directions, with 2.31 along a, 2.34 along b and 2.28 along c of the calculated Pnna cell"}}, {"method": "r²SCAN", "program": "our DFT code", "structure_from": "r²SCAN+rVV10", "calculation": "the dielectric response", "qualified_as": {"refractive index": "of the electrons alone, at long wavelengths", "birefringence": "of the electrons alone, at long wavelengths; in size"}, "caution": "Some of these results are doubtful; see the notes after them.", "values": {"electronic permittivity": 5.41, "refractive index": 2.33, "birefringence": 0.0727}, "details": {"electronic permittivity": "a mean over directions, with 5.41 along a, 5.59 along b and 5.25 along c of the calculated Pnna cell", "refractive index": "a mean over directions, with 2.32 along a, 2.36 along b and 2.29 along c of the calculated Pnna cell"}, "vCPU_hours": 3.9, "longest_run": "Our DFT code, r²SCAN+rVV10 finite-difference Γ-point phonons with their ground state (24 atoms, 24 k-points): 9.2 min on 16 vCPUs (Intel Xeon)", "notes_on_the_results": {"notes": ["The static permittivity is too unsure to count as a result. A polar vibration, at 15 cm⁻¹, is too near zero to tell whether the crystal would distort, since for such a vibration a real frequency under 22 cm⁻¹ can't be told from an imaginary one."]}}, {"method": "r²SCAN", "program": "our DFT code", "structure_from": "r²SCAN+D4", "calculation": "the dielectric response", "qualified_as": {"refractive index": "of the electrons alone, at long wavelengths", "birefringence": "of the electrons alone, at long wavelengths; in size"}, "caution": "Some of these results are doubtful; see the notes after them.", "values": {"electronic permittivity": 5.38, "refractive index": 2.32, "birefringence": 0.0677}, "details": {"electronic permittivity": "a mean over directions, with 5.38 along a, 5.54 along b and 5.22 along c of the calculated Pnna cell", "refractive index": "a mean over directions, with 2.32 along a, 2.35 along b and 2.29 along c of the calculated Pnna cell"}, "vCPU_hours": 2.4, "longest_run": "Our DFT code, r²SCAN DFPT permittivity and Born charges with their ground state (24 atoms, 24 k-points, 6×6×6 k-mesh for the field's response in a reduced basis): 6.6 min on 16 vCPUs (Intel Xeon)", "notes_on_the_results": {"notes": ["The static permittivity is too unsure to count as a result. It rests on a polar vibration so soft, at 24 cm⁻¹, that a small error in the forces would change it by more than a fifth."]}}, {"method": "r²SCAN+D3", "program": "our DFT code", "structure_from": "r²SCAN+D3", "calculation": "the dielectric response", "qualified_as": {"refractive index": "of the electrons alone, at long wavelengths", "birefringence": "of the electrons alone, at long wavelengths; in size"}, "caution": "Some of these results are doubtful; see the notes after them.", "values": {"electronic permittivity": 5.39, "refractive index": 2.32, "birefringence": 0.0701}, "details": {"electronic permittivity": "a mean over directions, with 5.39 along a, 5.56 along b and 5.23 along c of the calculated Pnna cell", "refractive index": "a mean over directions, with 2.32 along a, 2.36 along b and 2.29 along c of the calculated Pnna cell"}, "vCPU_hours": 3.2, "longest_run": "Our DFT code, r²SCAN+D3 DFPT Γ-point phonons, permittivity and Born charges with their ground state (24 atoms, 24 k-points, 6×6×6 k-mesh for the field's response in a reduced basis): 12 min on 16 vCPUs (Intel Xeon)", "notes_on_the_results": {"notes": ["The static permittivity is too unsure to count as a result. A polar vibration, at 21 cm⁻¹, is too near zero to tell whether the crystal would distort, since for such a vibration a real frequency under 21 cm⁻¹ can't be told from an imaginary one."]}}], "hybrid functionals": [{"method": "B3LYP", "program": "our DFT code", "structure_from": "B3LYP", "calculation": "the dielectric response", "qualified_as": {"refractive index": "of the electrons alone, at long wavelengths", "birefringence": "of the electrons alone, at long wavelengths; in size"}, "caution": "Some of these results are doubtful; see the notes after them.", "values": {"static permittivity": 43.8, "electronic permittivity": 4.89, "refractive index": 2.21, "birefringence": 0.044}, "details": {"static permittivity": "a mean over directions, with 26.3 along a, 78.1 along b and 26.8 along c of the calculated Pnna cell", "electronic permittivity": "a mean over directions, with 4.93 along a, 4.97 along b and 4.78 along c of the calculated Pnna cell", "refractive index": "a mean over directions, with 2.22 along a, 2.23 along b and 2.19 along c of the calculated Pnna cell"}, "vCPU_hours": 11, "longest_run": "Our DFT code, B3LYP DFPT Γ-point phonons with their ground state (24 atoms, 18 k-points): 12 min on 32 vCPUs (AMD EPYC)"}, {"method": "HSE06", "program": "our DFT code", "structure_from": "HSE06", "calculation": "the dielectric response", "qualified_as": {"refractive index": "of the electrons alone, at long wavelengths", "birefringence": "of the electrons alone, at long wavelengths; in size"}, "caution": "Some of these results are doubtful; see the notes after them.", "values": {"static permittivity": 49.3, "electronic permittivity": 4.95, "refractive index": 2.22, "birefringence": 0.0487}, "details": {"static permittivity": "a mean over directions, with 28.2 along a, 90.2 along b and 29.3 along c of the calculated Pnna cell", "electronic permittivity": "a mean over directions, with 4.98 along a, 5.04 along b and 4.82 along c of the calculated Pnna cell", "refractive index": "a mean over directions, with 2.23 along a, 2.25 along b and 2.2 along c of the calculated Pnna cell"}, "vCPU_hours": 25, "longest_run": "Our DFT code, HSE06 DFPT Γ-point phonons with their ground state (24 atoms, 18 k-points): 59 min on 16 vCPUs (Intel Xeon)"}, {"method": "HSE06+D3", "program": "our DFT code", "structure_from": "HSE06+D3", "calculation": "the dielectric response", "qualified_as": {"refractive index": "of the electrons alone, at long wavelengths", "birefringence": "of the electrons alone, at long wavelengths; in size"}, "caution": "Some of these results are doubtful; see the notes after them.", "values": {"static permittivity": 54.6, "electronic permittivity": 5.05, "refractive index": 2.25, "birefringence": 0.0653}, "details": {"static permittivity": "a mean over directions, with 28.6 along a, 105 along b and 29.7 along c of the calculated Pnna cell", "electronic permittivity": "a mean over directions, with 5.05 along a, 5.2 along b and 4.9 along c of the calculated Pnna cell", "refractive index": "a mean over directions, with 2.25 along a, 2.28 along b and 2.21 along c of the calculated Pnna cell"}, "vCPU_hours": 15, "longest_run": "Our DFT code, HSE06+D3 DFPT Γ-point phonons with their ground state (24 atoms, 18 k-points): 29 min on 16 vCPUs (Intel Xeon)"}, {"method": "HSEsol", "program": "our DFT code", "structure_from": "HSEsol", "calculation": "the dielectric response", "qualified_as": {"refractive index": "of the electrons alone, at long wavelengths", "birefringence": "of the electrons alone, at long wavelengths; in size"}, "values": {"static permittivity": 51.9, "electronic permittivity": 5.06, "refractive index": 2.25, "birefringence": 0.06}, "details": {"static permittivity": "a mean over directions, with 28.6 along a, 97.3 along b and 29.7 along c of the calculated Pnna cell", "electronic permittivity": "a mean over directions, with 5.07 along a, 5.19 along b and 4.92 along c of the calculated Pnna cell", "refractive index": "a mean over directions, with 2.25 along a, 2.28 along b and 2.22 along c of the calculated Pnna cell"}, "vCPU_hours": 27, "longest_run": "Our DFT code, HSEsol DFPT Γ-point phonons with their ground state (24 atoms, 18 k-points): 30 min on 16 vCPUs (Intel Xeon)"}, {"method": "PBE0", "program": "our DFT code", "structure_from": "PBE0", "calculation": "the dielectric response", "qualified_as": {"refractive index": "of the electrons alone, at long wavelengths", "birefringence": "of the electrons alone, at long wavelengths; in size"}, "caution": "Some of these results are doubtful; see the notes after them.", "values": {"static permittivity": 49.0, "electronic permittivity": 4.92, "refractive index": 2.22, "birefringence": 0.0475}, "details": {"static permittivity": "a mean over directions, with 28 along a, 90 along b and 29.1 along c of the calculated Pnna cell", "electronic permittivity": "a mean over directions, with 4.96 along a, 5.01 along b and 4.8 along c of the calculated Pnna cell", "refractive index": "a mean over directions, with 2.23 along a, 2.24 along b and 2.19 along c of the calculated Pnna cell"}, "vCPU_hours": 12, "longest_run": "Our DFT code, PBE0 DFPT Γ-point phonons with their ground state (24 atoms, 18 k-points): 25 min on 16 vCPUs (AMD EPYC)"}, {"method": "r²SCAN with independent particles and HSE06's gap", "program": "our DFT code", "structure_from": "r²SCAN", "calculation": "an absorption spectrum", "qualified_as": {"electronic permittivity": "a mean over directions"}, "values": {"electronic permittivity": 4.96}, "vCPU_hours": 1.3, "longest_run": "Our DFT code, r²SCAN single point with independent-particle optics (24 atoms, 48 k-points, 92 empty bands): 9.5 min on 4 vCPUs (AMD EPYC)", "time_is_shared_with": ["r²SCAN with independent particles and HSE06's gap, at 589 nm", "r²SCAN with independent particles and HSE06's gap, at long wavelengths"]}, {"method": "r²SCAN with independent particles and HSE06's gap, at 589 nm", "program": "our DFT code", "structure_from": "r²SCAN", "calculation": "an absorption spectrum", "qualified_as": {"refractive index": "a mean over directions", "birefringence": "in size"}, "values": {"refractive index": 2.29, "birefringence": 0.0375}, "vCPU_hours": 1.3, "longest_run": "Our DFT code, r²SCAN single point with independent-particle optics (24 atoms, 48 k-points, 92 empty bands): 9.5 min on 4 vCPUs (AMD EPYC)", "time_is_shared_with": ["r²SCAN with independent particles and HSE06's gap", "r²SCAN with independent particles and HSE06's gap, at long wavelengths"]}, {"method": "r²SCAN with independent particles and HSE06's gap, at long wavelengths", "program": "our DFT code", "structure_from": "r²SCAN", "calculation": "an absorption spectrum", "qualified_as": {"refractive index": "a mean over directions", "birefringence": "in size"}, "values": {"refractive index": 2.23, "birefringence": 0.0316}, "vCPU_hours": 1.3, "longest_run": "Our DFT code, r²SCAN single point with independent-particle optics (24 atoms, 48 k-points, 92 empty bands): 9.5 min on 4 vCPUs (AMD EPYC)", "time_is_shared_with": ["r²SCAN with independent particles and HSE06's gap", "r²SCAN with independent particles and HSE06's gap, at 589 nm"]}, {"method": "r²SCAN0", "program": "our DFT code", "structure_from": "r²SCAN0", "calculation": "the dielectric response", "qualified_as": {"refractive index": "of the electrons alone, at long wavelengths", "birefringence": "of the electrons alone, at long wavelengths; in size"}, "caution": "Some of these results are doubtful; see the notes after them.", "values": {"static permittivity": 51.5, "electronic permittivity": 4.76, "refractive index": 2.18, "birefringence": 0.0452}, "details": {"static permittivity": "a mean over directions, with 27.9 along a, 97.8 along b and 28.8 along c of the calculated Pnna cell", "electronic permittivity": "a mean over directions, with 4.81 along a, 4.84 along b and 4.64 along c of the calculated Pnna cell", "refractive index": "a mean over directions, with 2.19 along a, 2.2 along b and 2.16 along c of the calculated Pnna cell"}, "vCPU_hours": 11, "longest_run": "Our DFT code, r²SCAN0 DFPT Γ-point phonons with their ground state (24 atoms, 18 k-points): 24 min on 16 vCPUs (AMD EPYC)"}, {"method": "r²SCANh", "program": "our DFT code", "structure_from": "r²SCANh", "calculation": "the dielectric response", "qualified_as": {"refractive index": "of the electrons alone, at long wavelengths", "birefringence": "of the electrons alone, at long wavelengths; in size"}, "caution": "Some of these results are doubtful; see the notes after them.", "values": {"static permittivity": 53.8, "electronic permittivity": 5.05, "refractive index": 2.25, "birefringence": 0.0543}, "details": {"static permittivity": "a mean over directions, with 28.3 along a, 104 along b and 29.5 along c of the calculated Pnna cell", "electronic permittivity": "a mean over directions, with 5.07 along a, 5.17 along b and 4.92 along c of the calculated Pnna cell", "refractive index": "a mean over directions, with 2.25 along a, 2.27 along b and 2.22 along c of the calculated Pnna cell"}, "vCPU_hours": 21, "longest_run": "Our DFT code, r²SCANh DFPT Γ-point phonons with their ground state (24 atoms, 18 k-points): 45 min on 16 vCPUs (Intel Xeon)"}]}, "notes_on_the_results": {"notes_on_several_methods": [{"methods": ["B3LYP", "HSE06", "HSE06+D3", "PBE0", "r²SCAN0", "r²SCANh"], "note": "The field's k-mesh was a little too coarse. So the response is corrected by two thirds of the change that r²SCAN shows from that mesh to a converged one, since HSE06's electronic permittivity changed by about that share in our tests."}]}}